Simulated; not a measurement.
{"film": "amorphous In–Ga–Zn oxide (In:Ga:Zn = 4:1:1)", "defect": "one added H", "method": "Plane-wave PAW DFT in VASP 6.6.1, with the potentials In_d, Ga_d_GW, Zn, O and H, at 450 eV, in a periodic amorphous cell of about 72 metal atoms, made self-consistent at the one k-point (¼, ¼, ¼). Each run begins with a rough one in PBEsol, which in a charged cell gives a BRMIX warning, as it starts from neutral atoms. Every run is a single point at a structure that r²SCAN relaxed in our DFT code, in a cell that a learned potential had quenched. A defect's structure is a minimum from a search about one site. It needn't be the lowest there, nor its charge the stable one. The cell has one defect for about 100 O, and a uniform background cancels any charge. Its O are matched to the perfect film's by the least movement, which also names any vacant site, and a distance from the defect is from the nearest of that site and its H. The O K edge is the absorption of X-rays by one O's 1s electron, in the dipole approximation, as the mean of three polarisations. The cell is made self-consistent, without spin, with a whole 1s electron or half of one taken from that O and from the cell, in the meta-GGA r²SCAN or LAK. With that density held, the empty levels are found at four special k-points. A line's energy is its level, plus the cost in total energy of the whole hole in the same functional, plus one constant for each method, which puts crystalline ZnO's highest peak at 537.6 eV, the median of seven published spectra, which span 1.1 eV. Lines are Gaussians, 1 eV wide at half height, and there are no vibrations or excitations of a second electron. Everything is for 528 to 548 eV. The edge is where the cross-section first reaches 0.25 Mb, the mean energy is weighted by it, and a peak is a maximum that stands out by 3% of the highest. An initial-state shift is the depth of r²SCAN's 1s level with no hole, less the mean in the perfect cell. For that, the levels of the half of the atoms that lie furthest from the defect are aligned with the perfect cell's. The O is the hydroxyl's, or at a vacancy the one within 4 Å whose level the vacancy changes most, up or down. It's compared with the O at the same site of the perfect film. A film's spectrum would be the mean over all its O. The initial-state shifts aren't corrected for the charged defect's periodic images or background. In, Ga and Zn count as bonded to O within 2.65, 2.35 and 2.5 Å, and to H within 2.45, 2.2 and 2.25, and H to O within 1.3.", "film's_making": "The film is modelled by 7 cubic, periodic and stoichiometric cells of 174 atoms, with no surface and no hydrogen of their own. A learned potential cooled each from a melt, at 10 K/ps from 1,900 to 700 K, at no pressure. 1 more of this film's cells was dropped for beginning to crystallise. r²SCAN relaxed the cells to zero pressure, though a cube keeps a shear stress of about 1 GPa, and aged them: it put a vacancy (neutral, and +2) or a proton at each O, or a hydride beside each metal atom, relaxed, undid that and relaxed again, and kept any form that was over 0.04 eV lower with no O–O or metal–metal bond. A wider search can still find lower ones. A sputtered or ALD film isn't made so, and its structure may differ.", "known_errors": "At three sites in r²SCAN with a whole hole, a 3×3×3 mesh in place of the four k-points changed the cross-section by 1% on average, and moved the edge and peaks by at most 0.1 eV, though a faint peak can come or go. No larger cell was tried, and no second code has repeated a spectrum.", "lab_check": "Six measured peaks of crystalline β-Ga₂O₃, In₂O₃ and Mg(OH)₂ were compared with our nearest ones. On the scale that we had fixed beforehand, from the highest peaks of ZnO and MgO, r²SCAN's with a whole hole were 1.0 eV off on average, or 30% of the peaks' spacing, which misses our bar of 15%. That matched different peaks of MgO, so after seeing the spectra we set the scale here on ZnO alone. On it the miss is 0.5 eV (15%) with a whole hole in either functional, which is no fresh test. Half a hole does as well on the oxides, but gives no separate first peak in the hydroxide. The heights weren't checked, and we found no measured spectrum of a film like these or of a defect.", "series": "O K edges: added H atoms in amorphous In–Ga–Zn oxide (In:Ga:Zn = 4:1:1)", "cell": {"name": "cell 5, site 165", "atoms_with_no_defect": "In48 Ga12 Zn12 O102", "side_Å": 13.17, "film's_density_g/cm³": 6.37}, "charge": "+1", "hydrogen_is": "a hydroxyl", "atoms_within_4_Å_of_the_defect_or_described_below,_by_their_numbers_in_this_cell,_xyz_in_Å": "H 174: 0.00 0.00 0.00; O 76: -0.80 0.41 0.36; O 170: 2.10 -0.78 1.06; O 127: 1.62 1.89 0.09; In 31: 0.53 1.75 1.80; In 36: -1.60 -0.88 1.95; In 17: -1.76 1.63 -1.20; O 91: -0.24 -2.44 1.59; In 25: 2.98 0.40 -0.42; In 32: 1.43 -2.72 0.35; O 165: -0.11 1.88 -2.55; O 98: -0.26 0.39 3.21; O 88: 2.49 -0.02 -2.44; O 138: -1.05 3.38 -0.22; O 90: -3.21 -1.64 0.79; O 116: -3.13 0.26 -1.97; In 30: 0.95 3.57 -0.96; O 125: -3.44 1.89 0.43; In 43: 0.93 0.49 -3.83", "O": "atom 76", "is": "a hydroxyl's O", "neighbours_(and_how_many_O_each_metal_has)": "In at 2.20 Å (6 O), In at 2.21 Å (6 O), In at 2.38 Å (5 O); H at 0.967 Å", "from_the_defect_Å": 0.97, "in_the_perfect_film": "In at 2.08 Å (6 O), In at 2.08 Å (6 O), In at 2.13 Å (5 O)", "moved_from_there_Å": 0.14, "initial-state_shift_in_r²SCAN_eV": 1.5, "of_which_the_change_from_the_perfect_film_eV": 2.02, "absorption_in_the_perfect_film": {"cross-section_in_Mb_at_every_0.5_eV_from_528_eV": {"r²SCAN, whole hole": "0.00 0.00 0.00 0.00 0.01 0.05 0.12 0.26 0.49 0.81 1.06 1.05 0.80 0.62 0.57 0.52 0.51 0.53 0.61 0.73 0.80 0.83 0.80 0.71 0.66 0.61 0.50 0.40 0.38 0.34 0.29 0.24 0.21 0.20 0.20 0.20 0.19 0.21 0.25 0.29 0.34", "r²SCAN, half a hole": "0.00 0.00 0.00 0.02 0.05 0.09 0.16 0.28 0.46 0.74 1.01 1.07 0.96 0.83 0.70 0.59 0.56 0.60 0.68 0.77 0.90 1.02 1.01 0.98 0.96 0.84 0.65 0.54 0.49 0.42 0.34 0.29 0.26 0.25 0.23 0.22 0.22 0.25 0.28 0.33 0.37", "LAK, whole hole": "0.00 0.00 0.00 0.00 0.02 0.06 0.14 0.29 0.52 0.79 1.00 1.02 0.81 0.64 0.59 0.54 0.50 0.50 0.59 0.72 0.77 0.78 0.75 0.67 0.63 0.60 0.50 0.42 0.37 0.31 0.26 0.23 0.20 0.19 0.20 0.20 0.20 0.23 0.26 0.31 0.35"}, "peaks_in_eV_(and_Mb)": {"r²SCAN, whole hole": "533.2 (1.10), 538.5 (0.83)", "r²SCAN, half a hole": "533.3 (1.08), 538.6 (1.03)", "LAK, whole hole": "533.3 (1.05), 538.3 (0.78)"}, "edge_eV": {"r²SCAN, whole hole": 531.48, "r²SCAN, half a hole": 531.4, "LAK, whole hole": 531.4}, "mean_energy_eV": {"r²SCAN, whole hole": 537.88, "r²SCAN, half a hole": 538.09, "LAK, whole hole": 537.85}}, "absorption_with_the_defect": {"cross-section_in_Mb_at_every_0.5_eV_from_528_eV": {"r²SCAN, whole hole": "0.00 0.00 0.00 0.00 0.00 0.00 0.00 0.00 0.01 0.06 0.17 0.35 0.63 1.07 1.36 1.32 1.15 0.83 0.70 0.81 0.86 0.79 0.73 0.73 0.73 0.75 0.77 0.74 0.62 0.54 0.50 0.42 0.33 0.27 0.24 0.23 0.24 0.23 0.21 0.22 0.24", "r²SCAN, half a hole": "0.00 0.00 0.00 0.00 0.00 0.00 0.00 0.00 0.01 0.03 0.09 0.19 0.37 0.67 1.00 1.17 1.09 0.84 0.76 0.84 0.93 0.94 0.95 0.94 0.95 1.04 1.10 0.99 0.86 0.80 0.70 0.55 0.43 0.35 0.31 0.30 0.28 0.26 0.25 0.26 0.27", "LAK, whole hole": "0.00 0.00 0.00 0.00 0.00 0.00 0.00 0.00 0.02 0.11 0.27 0.43 0.64 0.97 1.20 1.20 1.15 0.93 0.79 0.85 0.84 0.74 0.67 0.65 0.67 0.71 0.72 0.71 0.62 0.52 0.49 0.44 0.36 0.29 0.25 0.23 0.23 0.21 0.20 0.21 0.23"}, "peaks_in_eV_(and_Mb)": {"r²SCAN, whole hole": "535.1 (1.37), 537.9 (0.86)", "r²SCAN, half a hole": "535.6 (1.18), 540.9 (1.10)", "LAK, whole hole": "535.2 (1.21), 537.7 (0.86), 541.1 (0.72)"}, "edge_eV": {"r²SCAN, whole hole": 533.26, "r²SCAN, half a hole": 533.7, "LAK, whole hole": 532.94}, "mean_energy_eV": {"r²SCAN, whole hole": 538.82, "r²SCAN, half a hole": 539.55, "LAK, whole hole": 538.76}}, "change_from_the_perfect_film_eV": {"edge": {"r²SCAN, whole hole": 1.78, "r²SCAN, half a hole": 2.31, "LAK, whole hole": 1.54}, "mean energy": {"r²SCAN, whole hole": 0.94, "r²SCAN, half a hole": 1.47, "LAK, whole hole": 0.91}}, "run_times": ["r²SCAN ground state, with core levels and field gradients, in VASP, 2 runs (174 to 175 atoms): 583 to 634 s each on 16 vCPUs (AMD EPYC, Intel Xeon).", "r²SCAN single point with a core hole, and its absorption at that density, in VASP, 2 runs (174 to 175 atoms): 1,517 to 2,614 s each on 16 vCPUs (AMD EPYC).", "r²SCAN single point with half a core hole, and its absorption at that density, in VASP, 2 runs (174 to 175 atoms): 2,375 to 2,699 s each on 16 vCPUs (Intel Xeon).", "LAK single point with a core hole, and its absorption at that density, in VASP, 2 runs (174 to 175 atoms): 2,060 to 2,330 s each on 16 vCPUs (AMD EPYC, Intel Xeon).", "LAK ground state, with core levels and field gradients, in VASP, 2 runs (174 to 175 atoms): 663 to 1,000 s each on 16 vCPUs (AMD EPYC, Intel Xeon)."]}